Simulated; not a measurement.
{"formula": "Ba4GeP", "space_group": "I4_1/amd", "property": "a calculation that gave no result", "of": {"calculation": "magnetocrystalline anisotropy", "settings": {"functional": "r2SCAN", "self-consistent": false}}, "method": {"name": "magnetocrystalline anisotropy, for the crystal as relaxed in r²SCAN", "program": "dft"}, "caution": "The crystal's structure or ground state is in some doubt; see the notes after the results.", "structure": {"origin_choice": 2, "cell": {"a": 7.846, "c": 15.715}, "sites": [["Ba", "16f", 0.2546, 0, 0], ["Ge", "4a", 0, 0.75, 0.125], ["P", "4b", 0, 0.25, 0.375]], "relaxed_in": "r²SCAN", "starting_structure": "a calculated one from the Alexandria database"}, "ground_state": {"method": "r²SCAN", "program": "dft", "energy_above_hull_meV_per_atom": 9, "magnetic_order": "ferromagnetic"}, "notes_on_the_results": {"notes": ["The anisotropy is not settled, since the spins' response to spin–orbit coupling could not be solved.", "The remaining notes are on the crystal's structure and ground state.", "DFT often gives a metal weak moments that the real one lacks, so this one's may not be real."]}, "run_times": {"this_calculation": ["r²SCAN single point with force-theorem magnetic anisotropy, stopped by an error (12 atoms, 75 k-points, spin-polarised): 64 s on 16 vCPUs (Intel Xeon)."]}}